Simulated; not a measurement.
{"formula": "CeMn4Al8", "space_group": "I4/mmm", "property": "electric field gradients and quadrupole couplings", "method": {"name": "r²SCAN", "program": "dft", "known_error": "In our tests on 74 crystals, none a known magnet or with a U, 83 quadrupole couplings lay typically 10% from the measured ones, but small ones can be far off, and in four salts with nearly degenerate d orbitals Fe's Mössbauer splittings were mostly 1.6 to 3 times too large."}, "notes": ["The gradients are for atoms at rest. Vzz is the tensor's principal value of largest size. A coupling is the size of eQVzz/h, for the isotope's tabulated quadrupole moment Q (Stone, IAEA, INDC(NDS)-0833, 2021). A site's number counts its element's sites in the structure's order.", "Spin–orbit coupling is left out, which can move the gradients at and beside Ce. In our tests it moved some heavy elements' by next to nothing, and Bi's in Bi₂Se₃ by over half.", "The gradients are those of the magnetic state, whose order, uneven filling of the orbitals or slight distortion can give a site a gradient or an asymmetry that the structure's symmetry forbids. Where it makes a site's atoms differ, the largest is given. An NQR line leaves out the hyperfine field of that order, which would split it.", "The remaining notes are on the crystal's structure and ground state.", "r²SCAN leaves the 4f electron of trivalent Ce at the Fermi level, which can make an insulator a metal. A partly filled 4f shell has several states in r²SCAN, and a calculation can end in one that is up to 0.1 eV per atom above the lowest.", "r²SCAN can give a metal moments that are too large, or that the real one lacks, and can choose the wrong order."], "caution": "Some of these results are doubtful; see the notes after them.", "values": {"sites": {"Ce": {"Vzz_1e21_V_per_m2": null}, "Mn": {"Vzz_1e21_V_per_m2": -3.24, "asymmetry": 0.74, "isotope": "55Mn", "quadrupole_coupling_size_MHz": 25.8, "highest_NQR_line_MHz": 7.13}, "Al1": {"Vzz_1e21_V_per_m2": -1.96, "asymmetry": 0.53, "Vzz_axis": "at right angles to c", "isotope": "27Al", "quadrupole_coupling_size_MHz": 6.96, "highest_NQR_line_MHz": 1.99}, "Al2": {"Vzz_1e21_V_per_m2": 2.89, "asymmetry": 0.7, "Vzz_axis": "at right angles to c", "isotope": "27Al", "quadrupole_coupling_size_MHz": 10.3, "highest_NQR_line_MHz": 2.85}}}, "structure": {"cell": {"a": 8.974, "c": 5.103}, "sites": [["Ce", "2a", 0, 0, 0], ["Mn", "8f", 0.25, 0.25, 0.25], ["Al", "8i", 0.3446, 0, 0], ["Al", "8j", 0.2768, 0.5, 0]], "relaxed_in": "r²SCAN", "starting_structure": "a calculated one from the Materials Project"}, "ground_state": {"method": "r²SCAN", "program": "dft", "energy_above_hull_meV_per_atom": 1, "magnetic_order": "antiferromagnetic"}, "notes_on_the_results": {"notes": ["In 10²¹ V/m², Vzz comes out as +0.08 (asymmetry 0.00) at Ce. That isn't given as a value, since the f shell may be partly filled, and this calculation can't be relied on for which of its orbitals are filled.", "By Löwdin's projections, Al1's p orbital along the axis of Vzz holds 0.87 electrons, and the two across it 0.71 each on average; Al2's p orbital along the axis of Vzz holds 0.67 electrons, and the two across it 0.85 each on average. These counts move charge from anions to cations, so they compare only between sites with like neighbours, and to about 0.03 electron. In our tests an imbalance of under 0.2 electron followed the gradient poorly.", "At Mn, a coarser mesh of k-points may change the gradient by up to a quarter, or by 0.04 × 10²¹ V/m² where it is small."]}, "run_times": {"this_property": ["r²SCAN single point with electric field gradients, 2 runs (26 atoms, spin-polarised): 31 s (128 k-points) and 49 s (250 k-points) on 16 vCPUs (AMD EPYC).", "r²SCAN single point (26 atoms, 250 k-points, spin-polarised): 55 s on 16 vCPUs (AMD EPYC).", "Together these used 36 vCPU-minutes."]}}